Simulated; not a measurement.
{"formula": "CaMg2Bi2", "space_group": "P-3m1", "property": "surface energy and band edges", "of": {"face": "(0 0 0 1)", "termination": "half a plane of Ca, with Bi at 1.84 Å beneath it as cut"}, "method": {"name": "r²SCAN+rVV10 on a slab, with HSE06 for the band edges that are marked so", "program": "dft", "known_error": "In our tests on ten faces, ionisation energies were on average 0.4 eV off in HSE06 and 0.8 in r²SCAN, and up to 1.1 and 1.7 too low (MgO), and seven faces' affinities 0.3 and 0.4 eV off on average, and up to 0.9 and 1.2; the surface energy is untested."}, "notes": ["The band edges are the crystal's own, and leave out the face's states in the gap.", "The cut leaves half of one plane on each side, and a face that ends in a whole plane can have very different values.", "The cut breaks 15.4 Ca–Bi (3.30 Å) bonds per nm², for the two new faces together.", "The slab is bare and stoichiometric. A learned potential (PET-OMat) chose its cut and starting positions, from which r²SCAN+rVV10 relaxed it, with its middle held. A reconstruction may have been missed.", "The remaining notes are on the crystal's structure and ground state.", "The ground state's two gaps alone don't show whether spin–orbit coupling has inverted the bands.", "Without spin–orbit coupling, the gap in r²SCAN+rVV10 of a compound of Pb, Bi or Po can be far wider than the real one, as it is in PbTe and Bi₂Te₃.", "With spin–orbit coupling a gap in r²SCAN+rVV10 is usually too narrow, unless the bands are inverted, so it needn't be nearer the real one than the gap without."], "caution": "Some of these results are doubtful; see the notes after them.", "values": {"surface_energy_J_per_m2": 0.8, "ionisation_energy_eV": 2.43, "electron_affinity_eV": 1.38, "ionisation_energy_hse06_eV": 2.47, "electron_affinity_hse06_eV": 1.35, "gap_at_face_eV": 0.73, "empty_surface_states_below_conduction_bottom_eV": 0.32, "tensile_surface_stress_averaged_over_directions_N_per_m": -0.6, "outer_atoms_move_out_from_slab_middle_A": {"Ca": -0.63}}, "structure": {"cell": {"a": 4.735, "c": 7.652}, "sites": [["Ca", "1a", 0, 0, 0], ["Mg", "2d", "1/3", "2/3", 0.3715], ["Bi", "2d", "1/3", "2/3", 0.7591]], "relaxed_in": "r²SCAN+rVV10", "starting_structure": "a measured one from the Crystallography Open Database", "slab": {"atoms": 30, "thickness_A": 23.0, "surface_cell": {"a": 4.74, "b": 8.2, "gamma": 90.0}}}, "ground_state": {"method": "r²SCAN+rVV10", "program": "dft", "energy_above_hull_meV_per_atom": 0, "magnetic_order": "none"}, "notes_on_the_results": {"notes": ["The values leave out spin–orbit coupling, which takes the crystal's gap from 1.05 to 0.47 eV, and can move both band edges. If it inverts the bands, the real face may have states that cross the gap.", "Another cut of this face gives 0.65 J/m²."]}, "run_times": {"this_property": ["The learned potential PET-OMat, first guess at the structure, which DFT may not use (5 atoms): 7 s on 4 vCPUs (Intel Xeon).", "The learned potential PET-OMat, screening and relaxations of candidate slabs, 3 runs (at most 128 atoms): from 22 s (1 face) to 2.4 min (12 faces) on 16 vCPUs (Intel Xeon), summing to 3.4 min.", "r²SCAN+rVV10 relaxation in a fixed cell, 7 runs (cell with vacuum): from 9 s (15 atoms, 16 k-points, 2 steps) to 49 s (60 atoms, 9 k-points, 5 steps) on 16 vCPUs, summing to 2.9 min.", "r²SCAN+rVV10 relaxation in a fixed cell (10 atoms, 16 k-points, cell with vacuum, 4 steps): 12 s on 4 vCPUs (AMD EPYC).", "r²SCAN+rVV10 single point, 7 runs (cell with vacuum): from 10 s (20 atoms, 15 k-points) to 45 s (60 atoms, 12 k-points) on 16 vCPUs (AMD EPYC), summing to 2.8 min.", "r²SCAN+rVV10 single point, 9 runs: from 5 s (5 atoms, 100 k-points) to 25 s (20 atoms, 8 k-points, cell with vacuum) on 4 vCPUs (AMD EPYC), summing to 1.9 min.", "r²SCAN+rVV10 single point with band energies, 4 runs (cell with vacuum): from 8 s (15 atoms, 25 k-points, bands at 12 k-points) to 91 s (60 atoms, 12 k-points, bands at 14 k-points) on 16 vCPUs (AMD EPYC), summing to 3.1 min.", "r²SCAN+rVV10 single point with band energies, 2 runs (5 atoms, bands at 1 k-point): 6 s (75 k-points) and 7 s (144 k-points) on 4 vCPUs (AMD EPYC).", "HSE06 single point (5 atoms, 144 k-points): 15 s on 16 vCPUs (Intel Xeon).", "HSE06 single point, 4 runs (cell with vacuum): from 30 s (10 atoms, 9 k-points) to 22 min (40 atoms, 6 k-points) on 16 vCPUs (AMD EPYC), summing to 35 min.", "Together these used 13 vCPU-hours.", "These runs were for 4 cuts of its faces together."]}}